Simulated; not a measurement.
{"material": "amorphous Mg₀.₆Ti₀.₄O₁.₄ on 4H-SiC", "family": "amorphous insulators on GaN and silicon carbide", "design": {"channel": "4H-SiC", "host": "Mg", "guest": "Ti", "share": 0.4, "nitrogen": 0}, "what": "one periodic stack of amorphous Mg₀.₆Ti₀.₄O₁.₄ and 4H-SiC(0001), with two interfaces", "formula": "Mg27Ti18C120H24O75Si120", "method": "Quenched from the melt with the learned potential PET-MAD, and partly relaxed in r²SCAN with the channel's inner planes held. The barriers use this stack's line-up, HSE06 edges for the channel, and dielectric-dependent PBE0 edges for the vibrating glass. The channel is two mirrored halves, whose backs are capped with hydrogen and face each other across a gap.", "check_against_measurements": {"summary": "Barriers for holes were compared with 18 photoemission values from three groups, mostly of simple oxides on GaN. A change of insulator within one group's values was 0.63 eV off, against 1.03 eV for predicting no change, but among the metal oxides alone it was hardly better than predicting no change. Barriers for electrons failed the same check (1.6 eV off, no better than no change), and oxynitrides, the interface's own dipole and the other properties are unchecked.", "properties": {"barrier for holes": {"bar": "missed, with an error in a change of 0.63 eV, where 0.5 was allowed and predicting no change gives 1.03", "least_change_taken_as_resolved": "0.65 eV"}}, "failed": {"barrier for electrons": "an error in a change of 1.63 eV, against a bar of 0.50 and 1.60 for predicting no change"}}, "known_limit": "Against 12 measured cases on GaN and SiC, ten of this method's conduction edges were within about 0.8 eV, as often high as low. MgO's was about 3 eV too low, and that of an oxide of Al and Ti 1.5 eV too high. So a change in the barrier for electrons between insulators was no better than predicting none.", "caveats": ["By our own rule, a cell is partly crystallised if its cations' strongest Bragg peak is over half a perfect crystal's. Glassy ones have 0.15 to 0.4 of it, and some lie between.", "The hybrid's gaps of these glasses can miss those of real films by about 2 eV either way. Silica's is 9.9 eV against a measured 8.9 (Afanas'ev and Stesmans, 2000), and MgO's barriers on GaN are 2.3 eV for holes and 0.1 for electrons, against a measured 1.2 and 2.8 (Supardan and colleagues, 2019)."], "why_null": "On GaN, this method put the conduction edge about 3 eV too low for MgO, and 1.5 eV too high for an oxide of Al and Ti, so it gives no barrier for electrons for insulators like those.", "quench_ps": 13.8, "partly_crystallised": false, "strongest_bragg_peak_of_the_cations": 0.411, "barriers_ev": {"electrons": null, "holes": 2.661}, "r2scan_gap_at_one_k_point_ev": 1.703, "largest_force_left_ev_angstrom": 0.091, "structure_from_learned_potential": {"lattice_angstrom": [[9.228, 5.328, 0.0], [-9.228, 5.328, 0.0], [0.0, 0.0, 43.224]], "sites_fractional": [["Si", 0.0003, 0.4997, 0.6343], ["Si", 0.1668, 0.8319, 0.6332], ["Si", 0.9976, 0.0001, 0.6344], ["Si", 0.1657, 0.331, 0.6336], ["Si", 0.3346, 0.6711, 0.6332], ["Si", 0.331, 0.1659, 0.6332], ["Si", 0.4977, 0.4972, 0.6344], ["Si", 0.6659, 0.8375, 0.6348], ["Si", 0.5006, 0.0013, 0.6345], ["Si", 0.6684, 0.3374, 0.635], ["Si", 0.8281, 0.6657, 0.6348], ["Si", 0.834, 0.1685, 0.6346], ["C", 0.166, 0.6662, 0.6188], ["C", 0.334, 0.0005, 0.6195], ["C", 0.1645, 0.1651, 0.619], ["C", 0.3325, 0.5004, 0.6202], ["C", 0.5011, 0.8364, 0.6192], ["C", 0.4997, 0.3323, 0.6196], ["C", 0.663, 0.6676, 0.6202], ["C", 0.8329, 0.0014, 0.6196], ["C", 0.6671, 0.1691, 0.6206], ["C", 0.8338, 0.5024, 0.6198], ["C", 0.9978, 0.8326, 0.6206], ["C", 0.9999, 0.3326, 0.6194], ["Si", 0.1663, 0.6664, 0.5756], ["Si", 0.3338, 0.0002, 0.5757], ["Si", 0.1659, 0.1662, 0.5756], ["Si", 0.3333, 0.5, 0.576], ["Si", 0.5004, 0.834, 0.5758], ["Si", 0.5002, 0.3332, 0.5759], ["Si", 0.6658, 0.6669, 0.5761], ["Si", 0.8333, 0.0004, 0.576], ["Si", 0.6667, 0.1672, 0.5763], ["Si", 0.8334, 0.5006, 0.5761], ["Si", 0.9993, 0.8329, 0.5762], ["Si", 0.9998, 0.3329, 0.5758], ["C", 0.1667, 0.5, 0.5613], ["C", 0.3333, 0.8333, 0.5613], ["C", 0.1667, 1.0, 0.5613], ["C", 0.3333, 0.3333, 0.5613], ["C", 0.5, 0.6667, 0.5613], ["C", 0.5, 0.1667, 0.5613], ["C", 0.6667, 0.5, 0.5613], ["C", 0.8333, 0.8333, 0.5613], ["C", 0.6667, 1.0, 0.5613], ["C", 0.8333, 0.3333, 0.5613], ["C", 0.0, 0.6667, 0.5613], ["C", 0.0, 0.1667, 0.5613], ["Si", 0.1667, 0.5, 0.5175], ["Si", 0.3333, 0.8333, 0.5175], ["Si", 0.1667, 1.0, 0.5175], ["Si", 0.3333, 0.3333, 0.5175], ["Si", 0.5, 0.6667, 0.5175], ["Si", 0.5, 0.1667, 0.5175], ["Si", 0.6667, 0.5, 0.5175], ["Si", 0.8333, 0.8333, 0.5175], ["Si", 0.6667, 1.0, 0.5175], ["Si", 0.8333, 0.3333, 0.5175], ["Si", 0.0, 0.6667, 0.5175], ["Si", 0.0, 0.1667, 0.5175], ["C", 0.1667, 0.6667, 0.5029], ["C", 0.3333, 0.0, 0.5029], ["C", 0.1667, 0.1667, 0.5029], ["C", 0.3333, 0.5, 0.5029], ["C", 0.5, 0.8333, 0.5029], ["C", 0.5, 0.3333, 0.5029], ["C", 0.6667, 0.6667, 0.5029], ["C", 0.8333, 0.0, 0.5029], ["C", 0.6667, 0.1667, 0.5029], ["C", 0.8333, 0.5, 0.5029], ["C", 0.0, 0.8333, 0.5029], ["C", 0.0, 0.3333, 0.5029], ["Si", 0.1667, 0.6667, 0.4592], ["Si", 0.3333, 0.0, 0.4592], ["Si", 0.1667, 0.1667, 0.4592], ["Si", 0.3333, 0.5, 0.4592], ["Si", 0.5, 0.8333, 0.4592], ["Si", 0.5, 0.3333, 0.4592], ["Si", 0.6667, 0.6667, 0.4592], ["Si", 0.8333, 0.0, 0.4592], ["Si", 0.6667, 0.1667, 0.4592], ["Si", 0.8333, 0.5, 0.4592], ["Si", 0.0, 0.8333, 0.4592], ["Si", 0.0, 0.3333, 0.4592], ["C", 1.0, 0.5, 0.4448], ["C", 0.1667, 0.8333, 0.4448], ["C", 0.0, 0.0, 0.4448], ["C", 0.1667, 0.3333, 0.4448], ["C", 0.3333, 0.6667, 0.4448], ["C", 0.3333, 0.1667, 0.4448], ["C", 0.5, 0.5, 0.4448], ["C", 0.6667, 0.8333, 0.4448], ["C", 0.5, 1.0, 0.4448], ["C", 0.6667, 0.3333, 0.4448], ["C", 0.8333, 0.6667, 0.4448], ["C", 0.8333, 0.1667, 0.4448], ["Si", 1.0, 0.5, 0.401], ["Si", 0.1667, 0.8333, 0.401], ["Si", 0.0, 0.0, 0.401], ["Si", 0.1667, 0.3333, 0.401], ["Si", 0.3333, 0.6667, 0.401], ["Si", 0.3333, 0.1667, 0.401], ["Si", 0.5, 0.5, 0.401], ["Si", 0.6667, 0.8333, 0.401], ["Si", 0.5, 1.0, 0.401], ["Si", 0.6667, 0.3333, 0.401], ["Si", 0.8333, 0.6667, 0.401], ["Si", 0.8333, 0.1667, 0.401], ["C", 0.1667, 0.6667, 0.3864], ["C", 0.3333, 0.0, 0.3864], ["C", 0.1667, 0.1667, 0.3864], ["C", 0.3333, 0.5, 0.3864], ["C", 0.5, 0.8333, 0.3864], ["C", 0.5, 0.3333, 0.3864], ["C", 0.6667, 0.6667, 0.3864], ["C", 0.8333, 0.0, 0.3864], ["C", 0.6667, 0.1667, 0.3864], ["C", 0.8333, 0.5, 0.3864], ["C", 0.0, 0.8333, 0.3864], ["C", 0.0, 0.3333, 0.3864], ["H", 0.1667, 0.6667, 0.3617], ["H", 0.3333, 0.0, 0.3617], ["H", 0.1667, 0.1667, 0.3617], ["H", 0.3333, 0.5, 0.3617], ["H", 0.5, 0.8333, 0.3617], ["H", 0.5, 0.3333, 0.3617], ["H", 0.6667, 0.6667, 0.3617], ["H", 0.8333, 0.0, 0.3617], ["H", 0.6667, 0.1667, 0.3617], ["H", 0.8333, 0.5, 0.3617], ["H", 0.0, 0.8333, 0.3617], ["H", 0.0, 0.3333, 0.3617], ["Si", 0.0043, 0.5086, 0.9992], ["Si", 0.1688, 0.84, 0.9998], ["Si", 0.0014, 0.0045, 0.999], ["Si", 0.168, 0.3386, 0.9991], ["Si", 0.3326, 0.6733, 0.9985], ["Si", 0.3355, 0.1727, 0.9999], ["Si", 0.5033, 0.5073, 0.9997], ["Si", 0.668, 0.8372, 0.9988], ["Si", 0.5028, 0.0054, 0.0007], ["Si", 0.6684, 0.3375, 0.0015], ["Si", 0.835, 0.6725, 0.9984], ["Si", 0.8354, 0.1715, 0.0006], ["C", 0.1683, 0.673, 0.0144], ["C", 0.3357, 0.0049, 0.0142], ["C", 0.1677, 0.1714, 0.0141], ["C", 0.3343, 0.5062, 0.0136], ["C", 0.5011, 0.8369, 0.0138], ["C", 0.5017, 0.3388, 0.0147], ["C", 0.6692, 0.6724, 0.0142], ["C", 0.834, 0.0038, 0.0141], ["C", 0.6686, 0.1699, 0.0153], ["C", 0.8362, 0.5056, 0.0137], ["C", 0.002, 0.8379, 0.0141], ["C", 0.0015, 0.3393, 0.0138], ["Si", 0.1669, 0.6676, 0.0581], ["Si", 0.3334, 0.0006, 0.0582], ["Si", 0.1667, 0.1674, 0.0578], ["Si", 0.3335, 0.5013, 0.0577], ["Si", 0.5001, 0.8335, 0.0579], ["Si", 0.5001, 0.3344, 0.0583], ["Si", 0.6672, 0.6678, 0.0579], ["Si", 0.8333, 0.0003, 0.058], ["Si", 0.667, 0.1669, 0.0587], ["Si", 0.8342, 0.5014, 0.0579], ["Si", 0.0002, 0.834, 0.0578], ["Si", 0.0004, 0.3344, 0.0579], ["C", 0.1667, 0.5, 0.0727], ["C", 0.3333, 0.8333, 0.0727], ["C", 0.1667, 1.0, 0.0727], ["C", 0.3333, 0.3333, 0.0727], ["C", 0.5, 0.6667, 0.0727], ["C", 0.5, 0.1667, 0.0727], ["C", 0.6667, 0.5, 0.0727], ["C", 0.8333, 0.8333, 0.0727], ["C", 0.6667, 1.0, 0.0727], ["C", 0.8333, 0.3333, 0.0727], ["C", 0.0, 0.6667, 0.0727], ["C", 0.0, 0.1667, 0.0727], ["Si", 0.1667, 0.5, 0.1165], ["Si", 0.3333, 0.8333, 0.1165], ["Si", 0.1667, 1.0, 0.1165], ["Si", 0.3333, 0.3333, 0.1165], ["Si", 0.5, 0.6667, 0.1165], ["Si", 0.5, 0.1667, 0.1165], ["Si", 0.6667, 0.5, 0.1165], ["Si", 0.8333, 0.8333, 0.1165], ["Si", 0.6667, 1.0, 0.1165], ["Si", 0.8333, 0.3333, 0.1165], ["Si", 0.0, 0.6667, 0.1165], ["Si", 0.0, 0.1667, 0.1165], ["C", 0.1667, 0.6667, 0.1311], ["C", 0.3333, 0.0, 0.1311], ["C", 0.1667, 0.1667, 0.1311], ["C", 0.3333, 0.5, 0.1311], ["C", 0.5, 0.8333, 0.1311], ["C", 0.5, 0.3333, 0.1311], ["C", 0.6667, 0.6667, 0.1311], ["C", 0.8333, 0.0, 0.1311], ["C", 0.6667, 0.1667, 0.1311], ["C", 0.8333, 0.5, 0.1311], ["C", 0.0, 0.8333, 0.1311], ["C", 0.0, 0.3333, 0.1311], ["Si", 0.1667, 0.6667, 0.1748], ["Si", 0.3333, 0.0, 0.1748], ["Si", 0.1667, 0.1667, 0.1748], ["Si", 0.3333, 0.5, 0.1748], ["Si", 0.5, 0.8333, 0.1748], ["Si", 0.5, 0.3333, 0.1748], ["Si", 0.6667, 0.6667, 0.1748], ["Si", 0.8333, 0.0, 0.1748], ["Si", 0.6667, 0.1667, 0.1748], ["Si", 0.8333, 0.5, 0.1748], ["Si", 0.0, 0.8333, 0.1748], ["Si", 0.0, 0.3333, 0.1748], ["C", 1.0, 0.5, 0.1892], ["C", 0.1667, 0.8333, 0.1892], ["C", 0.0, 0.0, 0.1892], ["C", 0.1667, 0.3333, 0.1892], ["C", 0.3333, 0.6667, 0.1892], ["C", 0.3333, 0.1667, 0.1892], ["C", 0.5, 0.5, 0.1892], ["C", 0.6667, 0.8333, 0.1892], ["C", 0.5, 1.0, 0.1892], ["C", 0.6667, 0.3333, 0.1892], ["C", 0.8333, 0.6667, 0.1892], ["C", 0.8333, 0.1667, 0.1892], ["Si", 1.0, 0.5, 0.233], ["Si", 0.1667, 0.8333, 0.233], ["Si", 0.0, 0.0, 0.233], ["Si", 0.1667, 0.3333, 0.233], ["Si", 0.3333, 0.6667, 0.233], ["Si", 0.3333, 0.1667, 0.233], ["Si", 0.5, 0.5, 0.233], ["Si", 0.6667, 0.8333, 0.233], ["Si", 0.5, 1.0, 0.233], ["Si", 0.6667, 0.3333, 0.233], ["Si", 0.8333, 0.6667, 0.233], ["Si", 0.8333, 0.1667, 0.233], ["C", 0.1667, 0.6667, 0.2476], ["C", 0.3333, 0.0, 0.2476], ["C", 0.1667, 0.1667, 0.2476], ["C", 0.3333, 0.5, 0.2476], ["C", 0.5, 0.8333, 0.2476], ["C", 0.5, 0.3333, 0.2476], ["C", 0.6667, 0.6667, 0.2476], ["C", 0.8333, 0.0, 0.2476], ["C", 0.6667, 0.1667, 0.2476], ["C", 0.8333, 0.5, 0.2476], ["C", 0.0, 0.8333, 0.2476], ["C", 0.0, 0.3333, 0.2476], ["H", 0.1667, 0.6667, 0.2723], ["H", 0.3333, 0.0, 0.2723], ["H", 0.1667, 0.1667, 0.2723], ["H", 0.3333, 0.5, 0.2723], ["H", 0.5, 0.8333, 0.2723], ["H", 0.5, 0.3333, 0.2723], ["H", 0.6667, 0.6667, 0.2723], ["H", 0.8333, 0.0, 0.2723], ["H", 0.6667, 0.1667, 0.2723], ["H", 0.8333, 0.5, 0.2723], ["H", 0.0, 0.8333, 0.2723], ["H", 0.0, 0.3333, 0.2723], ["O", 0.1789, 0.8373, 0.6709], ["Ti", 0.133, 0.5218, 0.7539], ["O", 0.1438, 0.5407, 0.9049], ["O", 0.9992, 0.3661, 0.8545], ["O", 0.3473, 0.6489, 0.7603], ["O", 0.5066, 0.6732, 0.9018], ["O", 0.1919, 0.7106, 0.8556], ["O", 0.0053, 0.4885, 0.6715], ["O", 0.5586, 0.7317, 0.7945], ["O", 0.1718, 0.8467, 0.9609], ["O", 0.8222, 0.0112, 0.7228], ["O", 0.5335, 0.1797, 0.9119], ["O", 0.5413, 0.8785, 0.8529], ["Mg", 0.142, 0.9761, 0.6967], ["Ti", 0.4561, 0.8701, 0.7724], ["Ti", 0.0237, 0.5399, 0.8681], ["O", 0.44, 0.4578, 0.779], ["O", 0.8344, 0.1699, 0.6731], ["Mg", 0.6785, 0.847, 0.8847], ["O", 0.6037, 0.4804, 0.9012], ["O", 0.1691, 0.3419, 0.9613], ["Ti", 0.1584, 0.68, 0.9329], ["O", 0.6778, 0.2311, 0.8598], ["O", 0.503, 0.9921, 0.6728], ["Mg", 0.8139, 0.8301, 0.7006], ["Mg", 0.0789, 0.0149, 0.8142], ["Mg", 0.1816, 0.5037, 0.6921], ["Ti", 0.6886, 0.3693, 0.8883], ["Ti", 0.671, 0.5038, 0.7007], ["O", 0.5051, 0.5095, 0.9621], ["O", 0.351, 0.8626, 0.907], ["Mg", 0.8276, 0.133, 0.7598], ["Mg", 0.6808, 0.1605, 0.8172], ["O", 0.0582, 0.8543, 0.8428], ["Mg", 0.3373, 0.5946, 0.8069], ["O", 0.6441, 0.6438, 0.7241], ["O", 0.4993, 0.8805, 0.7264], ["Ti", 0.9204, 0.6886, 0.7539], ["O", 0.6469, 0.9965, 0.7884], ["Mg", 0.8477, 0.3577, 0.7007], ["O", 0.8028, 0.6608, 0.6726], ["Mg", 0.6145, 0.5823, 0.8104], ["O", 0.834, 0.1744, 0.9617], ["Mg", 0.2223, 0.2804, 0.769], ["O", 0.9916, 0.9978, 0.9616], ["O", 0.3711, 0.5606, 0.8494], ["Ti", 0.1347, 0.167, 0.8874], ["Mg", 0.2375, 0.0016, 0.7609], ["O", 0.3859, 0.0726, 0.8479], ["Ti", 0.9981, 0.2561, 0.8161], ["O", 0.7799, 0.6131, 0.7834], ["Mg", 0.9924, 0.8441, 0.9357], ["Ti", 0.6683, 0.0069, 0.7016], ["O", 0.0255, 0.5236, 0.9608], ["Mg", 0.2067, 0.8963, 0.8758], ["O", 0.0019, 0.1288, 0.7872], ["O", 0.8289, 0.8292, 0.9071], ["O", 0.7274, 0.7665, 0.8437], ["O", 0.9939, 0.9995, 0.6727], ["Mg", 0.3417, 0.3453, 0.9431], ["O", 0.6645, 0.838, 0.9604], ["O", 0.6045, 0.2835, 0.8011], ["O", 0.1557, 0.4165, 0.7907], ["Ti", 0.1146, 0.7435, 0.8152], ["Mg", 0.5192, 0.0364, 0.8782], ["O", 0.2974, 0.7716, 0.8013], ["Mg", 0.5003, 0.8408, 0.9369], ["O", 0.8347, 0.6792, 0.961], ["O", 0.3377, 0.1767, 0.9623], ["O", 0.1686, 0.326, 0.6721], ["O", 0.3322, 0.6823, 0.6709], ["O", 0.1921, 0.6654, 0.7206], ["Mg", 0.357, 0.706, 0.8764], ["O", 0.3045, 0.9782, 0.7193], ["O", 0.6768, 0.0163, 0.9085], ["Ti", 0.437, 0.2254, 0.8217], ["O", 0.8637, 0.2821, 0.7938], ["Mg", 0.02, 0.3535, 0.9353], ["O", 0.0269, 0.3644, 0.7281], ["O", 0.8439, 0.5371, 0.8734], ["O", 0.4913, 0.4725, 0.6722], ["O", 0.6827, 0.3567, 0.673], ["Ti", 0.3401, 0.3094, 0.7005], ["Mg", 0.5082, 0.1466, 0.7307], ["Ti", 0.4747, 0.5827, 0.7485], ["O", 0.8191, 0.327, 0.912], ["O", 0.5061, 0.4074, 0.8429], ["Mg", 0.877, 0.7441, 0.8699], ["O", 0.0126, 0.5806, 0.7686], ["Mg", 0.8177, 0.446, 0.794], ["O", 0.6745, 0.8593, 0.6727], ["Ti", 0.3187, 0.8284, 0.6996], ["O", 0.7019, 0.1724, 0.725], ["O", 0.1758, 0.0311, 0.9035], ["Ti", 0.666, 0.8842, 0.8236], ["Ti", 0.4532, 0.4942, 0.8772], ["O", 0.1867, 0.1709, 0.7255], ["O", 0.8144, 0.5135, 0.725], ["O", 0.2766, 0.1536, 0.7939], ["Mg", 0.8421, 0.0075, 0.9365], ["O", 0.814, 0.0793, 0.8373], ["O", 0.4289, 0.0199, 0.7695], ["Mg", 0.3373, 0.029, 0.9356], ["O", 0.5104, 0.0145, 0.9618], ["O", 0.3143, 0.1636, 0.6711], ["Mg", 0.8394, 0.1906, 0.8784], ["O", 0.3265, 0.6938, 0.9605], ["Ti", 0.6714, 0.1856, 0.9389], ["Mg", 0.0059, 0.1683, 0.6997], ["O", 0.1052, 0.166, 0.8462], ["O", 0.9854, 0.1757, 0.9065], ["O", 0.3243, 0.4611, 0.7223], ["O", 0.3004, 0.3431, 0.8981], ["O", 0.075, 0.846, 0.7831], ["O", 0.6712, 0.3214, 0.9638], ["O", 0.4999, 0.328, 0.7207], ["Mg", 0.6646, 0.6505, 0.9347], ["O", 0.0553, 0.7312, 0.907], ["O", 0.9726, 0.8317, 0.7261], ["O", 0.9722, 0.5656, 0.825]]}, "structure_after_r2scan": {"lattice_angstrom": [[9.228, 5.328, 0.0], [-9.228, 5.328, 0.0], [0.0, 0.0, 43.224]], "sites_fractional": [["Si", 0.9998, 0.497, 0.6344], ["Si", 0.1663, 0.8292, 0.6335], ["Si", 0.9973, 0.9971, 0.6347], ["Si", 0.1652, 0.3282, 0.6335], ["Si", 0.334, 0.6686, 0.6331], ["Si", 0.3304, 0.1631, 0.6332], ["Si", 0.4973, 0.4945, 0.6344], ["Si", 0.6654, 0.8343, 0.6348], ["Si", 0.4996, 0.9979, 0.6345], ["Si", 0.6676, 0.3342, 0.6348], ["Si", 0.8278, 0.6627, 0.6349], ["Si", 0.8331, 0.1654, 0.6346], ["C", 0.1653, 0.664, 0.619], ["C", 0.3333, 0.9979, 0.6197], ["C", 0.1641, 0.1626, 0.6191], ["C", 0.3323, 0.4983, 0.6203], ["C", 0.5006, 0.8335, 0.6192], ["C", 0.4992, 0.3299, 0.6196], ["C", 0.6628, 0.6651, 0.6204], ["C", 0.8327, 0.999, 0.6198], ["C", 0.6662, 0.1661, 0.6207], ["C", 0.8334, 0.4997, 0.62], ["C", 0.9975, 0.8299, 0.6208], ["C", 0.9993, 0.3301, 0.6195], ["Si", 0.166, 0.666, 0.5757], ["Si", 0.3337, 0.9997, 0.5759], ["Si", 0.1657, 0.1657, 0.5756], ["Si", 0.3332, 0.4997, 0.576], ["Si", 0.5003, 0.8335, 0.5757], ["Si", 0.5001, 0.3326, 0.5759], ["Si", 0.6656, 0.6664, 0.5762], ["Si", 0.8334, 0.0, 0.5761], ["Si", 0.6665, 0.1666, 0.5763], ["Si", 0.8335, 0.5002, 0.5762], ["Si", 0.9992, 0.8324, 0.5763], ["Si", 0.9997, 0.3324, 0.5759], ["C", 0.1667, 0.5, 0.5613], ["C", 0.3333, 0.8333, 0.5613], ["C", 0.1667, 1.0, 0.5613], ["C", 0.3333, 0.3333, 0.5613], ["C", 0.5, 0.6667, 0.5613], ["C", 0.5, 0.1667, 0.5613], ["C", 0.6667, 0.5, 0.5613], ["C", 0.8333, 0.8333, 0.5613], ["C", 0.6667, 1.0, 0.5613], ["C", 0.8333, 0.3333, 0.5613], ["C", 0.0, 0.6667, 0.5613], ["C", 0.0, 0.1667, 0.5613], ["Si", 0.1667, 0.5, 0.5175], ["Si", 0.3333, 0.8333, 0.5175], ["Si", 0.1667, 1.0, 0.5175], ["Si", 0.3333, 0.3333, 0.5175], ["Si", 0.5, 0.6667, 0.5175], ["Si", 0.5, 0.1667, 0.5175], ["Si", 0.6667, 0.5, 0.5175], ["Si", 0.8333, 0.8333, 0.5175], ["Si", 0.6667, 1.0, 0.5175], ["Si", 0.8333, 0.3333, 0.5175], ["Si", 0.0, 0.6667, 0.5175], ["Si", 0.0, 0.1667, 0.5175], ["C", 0.1667, 0.6667, 0.5029], ["C", 0.3333, 0.0, 0.5029], ["C", 0.1667, 0.1667, 0.5029], ["C", 0.3333, 0.5, 0.5029], ["C", 0.5, 0.8333, 0.5029], ["C", 0.5, 0.3333, 0.5029], ["C", 0.6667, 0.6667, 0.5029], ["C", 0.8333, 0.0, 0.5029], ["C", 0.6667, 0.1667, 0.5029], ["C", 0.8333, 0.5, 0.5029], ["C", 0.0, 0.8333, 0.5029], ["C", 0.0, 0.3333, 0.5029], ["Si", 0.1667, 0.6667, 0.4592], ["Si", 0.3333, 0.0, 0.4592], ["Si", 0.1667, 0.1667, 0.4592], ["Si", 0.3333, 0.5, 0.4592], ["Si", 0.5, 0.8333, 0.4592], ["Si", 0.5, 0.3333, 0.4592], ["Si", 0.6667, 0.6667, 0.4592], ["Si", 0.8333, 0.0, 0.4592], ["Si", 0.6667, 0.1667, 0.4592], ["Si", 0.8333, 0.5, 0.4592], ["Si", 0.0, 0.8333, 0.4592], ["Si", 0.0, 0.3333, 0.4592], ["C", 1.0, 0.5, 0.4448], ["C", 0.1667, 0.8333, 0.4448], ["C", 0.0, 0.0, 0.4448], ["C", 0.1667, 0.3333, 0.4448], ["C", 0.3333, 0.6667, 0.4448], ["C", 0.3333, 0.1667, 0.4448], ["C", 0.5, 0.5, 0.4448], ["C", 0.6667, 0.8333, 0.4448], ["C", 0.5, 1.0, 0.4448], ["C", 0.6667, 0.3333, 0.4448], ["C", 0.8333, 0.6667, 0.4448], ["C", 0.8333, 0.1667, 0.4448], ["Si", 1.0, 0.5, 0.401], ["Si", 0.1667, 0.8333, 0.401], ["Si", 0.0, 0.0, 0.401], ["Si", 0.1667, 0.3333, 0.401], ["Si", 0.3333, 0.6667, 0.401], ["Si", 0.3333, 0.1667, 0.401], ["Si", 0.5, 0.5, 0.401], ["Si", 0.6667, 0.8333, 0.401], ["Si", 0.5, 1.0, 0.401], ["Si", 0.6667, 0.3333, 0.401], ["Si", 0.8333, 0.6667, 0.401], ["Si", 0.8333, 0.1667, 0.401], ["C", 0.1667, 0.6667, 0.3864], ["C", 0.3333, 0.0, 0.3864], ["C", 0.1667, 0.1667, 0.3864], ["C", 0.3333, 0.5, 0.3864], ["C", 0.5, 0.8333, 0.3864], ["C", 0.5, 0.3333, 0.3864], ["C", 0.6667, 0.6667, 0.3864], ["C", 0.8333, 0.0, 0.3864], ["C", 0.6667, 0.1667, 0.3864], ["C", 0.8333, 0.5, 0.3864], ["C", 0.0, 0.8333, 0.3864], ["C", 0.0, 0.3333, 0.3864], ["H", 0.1667, 0.6667, 0.3617], ["H", 0.3333, 0.0, 0.3617], ["H", 0.1667, 0.1667, 0.3617], ["H", 0.3333, 0.5, 0.3617], ["H", 0.5, 0.8333, 0.3617], ["H", 0.5, 0.3333, 0.3617], ["H", 0.6667, 0.6667, 0.3617], ["H", 0.8333, 0.0, 0.3617], ["H", 0.6667, 0.1667, 0.3617], ["H", 0.8333, 0.5, 0.3617], ["H", 0.0, 0.8333, 0.3617], ["H", 0.0, 0.3333, 0.3617], ["Si", 0.0029, 0.5044, 0.9995], ["Si", 0.1674, 0.8359, 0.9999], ["Si", 0.0004, 0.0005, 0.9992], ["Si", 0.1668, 0.3347, 0.9992], ["Si", 0.3313, 0.6694, 0.9987], ["Si", 0.3342, 0.1687, 1.0], ["Si", 0.5023, 0.5033, 0.9999], ["Si", 0.6666, 0.8328, 0.9991], ["Si", 0.5016, 0.0017, 0.0009], ["Si", 0.6675, 0.334, 0.0014], ["Si", 0.8337, 0.6684, 0.9988], ["Si", 0.8344, 0.1674, 0.0007], ["C", 0.1671, 0.6694, 0.0144], ["C", 0.3346, 0.0016, 0.0141], ["C", 0.1668, 0.168, 0.0141], ["C", 0.3335, 0.5029, 0.0135], ["C", 0.5001, 0.8337, 0.0138], ["C", 0.501, 0.3352, 0.0146], ["C", 0.6681, 0.6686, 0.0144], ["C", 0.8332, 0.0004, 0.014], ["C", 0.6678, 0.1669, 0.0152], ["C", 0.8351, 0.5019, 0.0138], ["C", 0.0011, 0.8345, 0.0142], ["C", 0.0004, 0.3357, 0.0138], ["Si", 0.1666, 0.667, 0.0581], ["Si", 0.3332, 0.0001, 0.0582], ["Si", 0.1665, 0.1668, 0.0578], ["Si", 0.3333, 0.5007, 0.0577], ["Si", 0.4999, 0.8329, 0.0579], ["Si", 0.5, 0.3337, 0.0582], ["Si", 0.667, 0.6671, 0.0579], ["Si", 0.8332, 0.9997, 0.0579], ["Si", 0.6668, 0.1663, 0.0586], ["Si", 0.8339, 0.5006, 0.0579], ["Si", 0.0001, 0.8334, 0.0579], ["Si", 0.0001, 0.3337, 0.058], ["C", 0.1667, 0.5, 0.0727], ["C", 0.3333, 0.8333, 0.0727], ["C", 0.1667, 1.0, 0.0727], ["C", 0.3333, 0.3333, 0.0727], ["C", 0.5, 0.6667, 0.0727], ["C", 0.5, 0.1667, 0.0727], ["C", 0.6667, 0.5, 0.0727], ["C", 0.8333, 0.8333, 0.0727], ["C", 0.6667, 1.0, 0.0727], ["C", 0.8333, 0.3333, 0.0727], ["C", 0.0, 0.6667, 0.0727], ["C", 0.0, 0.1667, 0.0727], ["Si", 0.1667, 0.5, 0.1165], ["Si", 0.3333, 0.8333, 0.1165], ["Si", 0.1667, 1.0, 0.1165], ["Si", 0.3333, 0.3333, 0.1165], ["Si", 0.5, 0.6667, 0.1165], ["Si", 0.5, 0.1667, 0.1165], ["Si", 0.6667, 0.5, 0.1165], ["Si", 0.8333, 0.8333, 0.1165], ["Si", 0.6667, 1.0, 0.1165], ["Si", 0.8333, 0.3333, 0.1165], ["Si", 0.0, 0.6667, 0.1165], ["Si", 0.0, 0.1667, 0.1165], ["C", 0.1667, 0.6667, 0.1311], ["C", 0.3333, 0.0, 0.1311], ["C", 0.1667, 0.1667, 0.1311], ["C", 0.3333, 0.5, 0.1311], ["C", 0.5, 0.8333, 0.1311], ["C", 0.5, 0.3333, 0.1311], ["C", 0.6667, 0.6667, 0.1311], ["C", 0.8333, 0.0, 0.1311], ["C", 0.6667, 0.1667, 0.1311], ["C", 0.8333, 0.5, 0.1311], ["C", 0.0, 0.8333, 0.1311], ["C", 0.0, 0.3333, 0.1311], ["Si", 0.1667, 0.6667, 0.1748], ["Si", 0.3333, 0.0, 0.1748], ["Si", 0.1667, 0.1667, 0.1748], ["Si", 0.3333, 0.5, 0.1748], ["Si", 0.5, 0.8333, 0.1748], ["Si", 0.5, 0.3333, 0.1748], ["Si", 0.6667, 0.6667, 0.1748], ["Si", 0.8333, 0.0, 0.1748], ["Si", 0.6667, 0.1667, 0.1748], ["Si", 0.8333, 0.5, 0.1748], ["Si", 0.0, 0.8333, 0.1748], ["Si", 0.0, 0.3333, 0.1748], ["C", 1.0, 0.5, 0.1892], ["C", 0.1667, 0.8333, 0.1892], ["C", 0.0, 0.0, 0.1892], ["C", 0.1667, 0.3333, 0.1892], ["C", 0.3333, 0.6667, 0.1892], ["C", 0.3333, 0.1667, 0.1892], ["C", 0.5, 0.5, 0.1892], ["C", 0.6667, 0.8333, 0.1892], ["C", 0.5, 1.0, 0.1892], ["C", 0.6667, 0.3333, 0.1892], ["C", 0.8333, 0.6667, 0.1892], ["C", 0.8333, 0.1667, 0.1892], ["Si", 1.0, 0.5, 0.233], ["Si", 0.1667, 0.8333, 0.233], ["Si", 0.0, 0.0, 0.233], ["Si", 0.1667, 0.3333, 0.233], ["Si", 0.3333, 0.6667, 0.233], ["Si", 0.3333, 0.1667, 0.233], ["Si", 0.5, 0.5, 0.233], ["Si", 0.6667, 0.8333, 0.233], ["Si", 0.5, 1.0, 0.233], ["Si", 0.6667, 0.3333, 0.233], ["Si", 0.8333, 0.6667, 0.233], ["Si", 0.8333, 0.1667, 0.233], ["C", 0.1667, 0.6667, 0.2476], ["C", 0.3333, 0.0, 0.2476], ["C", 0.1667, 0.1667, 0.2476], ["C", 0.3333, 0.5, 0.2476], ["C", 0.5, 0.8333, 0.2476], ["C", 0.5, 0.3333, 0.2476], ["C", 0.6667, 0.6667, 0.2476], ["C", 0.8333, 0.0, 0.2476], ["C", 0.6667, 0.1667, 0.2476], ["C", 0.8333, 0.5, 0.2476], ["C", 0.0, 0.8333, 0.2476], ["C", 0.0, 0.3333, 0.2476], ["H", 0.1667, 0.6667, 0.2723], ["H", 0.3333, 0.0, 0.2723], ["H", 0.1667, 0.1667, 0.2723], ["H", 0.3333, 0.5, 0.2723], ["H", 0.5, 0.8333, 0.2723], ["H", 0.5, 0.3333, 0.2723], ["H", 0.6667, 0.6667, 0.2723], ["H", 0.8333, 0.0, 0.2723], ["H", 0.6667, 0.1667, 0.2723], ["H", 0.8333, 0.5, 0.2723], ["H", 0.0, 0.8333, 0.2723], ["H", 0.0, 0.3333, 0.2723], ["O", 0.1786, 0.8339, 0.6714], ["Ti", 0.1333, 0.5102, 0.7534], ["O", 0.1386, 0.527, 0.9053], ["O", 0.9972, 0.3443, 0.8545], ["O", 0.3474, 0.6358, 0.7612], ["O", 0.5038, 0.6553, 0.902], ["O", 0.1883, 0.6912, 0.8561], ["O", 0.0047, 0.4845, 0.6716], ["O", 0.5582, 0.71, 0.795], ["O", 0.1705, 0.8397, 0.961], ["O", 0.82, 0.0025, 0.7225], ["O", 0.5319, 0.1676, 0.9113], ["O", 0.5381, 0.8587, 0.8531], ["Mg", 0.1436, 0.9738, 0.6974], ["Ti", 0.4542, 0.8549, 0.772], ["Ti", 0.0206, 0.5182, 0.8676], ["O", 0.4327, 0.4386, 0.7791], ["O", 0.8323, 0.1653, 0.6732], ["Mg", 0.6752, 0.83, 0.885], ["O", 0.6058, 0.4675, 0.9004], ["O", 0.167, 0.3359, 0.9614], ["Ti", 0.1547, 0.6692, 0.9334], ["O", 0.6759, 0.211, 0.8593], ["O", 0.5017, 0.9865, 0.673], ["Mg", 0.8144, 0.824, 0.7008], ["Mg", 0.0745, 0.9949, 0.8148], ["Mg", 0.1812, 0.4993, 0.6917], ["Ti", 0.6839, 0.3505, 0.8873], ["Ti", 0.6695, 0.497, 0.7001], ["O", 0.5031, 0.5026, 0.9623], ["O", 0.3491, 0.8494, 0.9068], ["Mg", 0.8208, 0.1122, 0.7602], ["Mg", 0.6762, 0.1389, 0.817], ["O", 0.055, 0.8356, 0.8437], ["Mg", 0.3339, 0.577, 0.8071], ["O", 0.6471, 0.6359, 0.7254], ["O", 0.4977, 0.8704, 0.7263], ["Ti", 0.9135, 0.6704, 0.7535], ["O", 0.6439, 0.9747, 0.7883], ["Mg", 0.8458, 0.3485, 0.7001], ["O", 0.8023, 0.6556, 0.6729], ["Mg", 0.6099, 0.5595, 0.8104], ["O", 0.8319, 0.1673, 0.9616], ["Mg", 0.2182, 0.2609, 0.7695], ["O", 0.9904, 0.9917, 0.9618], ["O", 0.367, 0.5411, 0.8496], ["Ti", 0.133, 0.1531, 0.8877], ["Mg", 0.2339, 0.9766, 0.7623], ["O", 0.3839, 0.0552, 0.8479], ["Ti", 0.9952, 0.2374, 0.8158], ["O", 0.7765, 0.5924, 0.7839], ["Mg", 0.9918, 0.8363, 0.9366], ["Ti", 0.6656, 0.0002, 0.7012], ["O", 0.0226, 0.5155, 0.9609], ["Mg", 0.2032, 0.8786, 0.8766], ["O", 0.9999, 0.11, 0.7874], ["O", 0.8271, 0.8167, 0.9077], ["O", 0.724, 0.7463, 0.8449], ["O", 0.9939, 0.9943, 0.6731], ["Mg", 0.3384, 0.339, 0.9436], ["O", 0.6621, 0.8309, 0.9608], ["O", 0.6025, 0.2657, 0.801], ["O", 0.1514, 0.3994, 0.7904], ["Ti", 0.112, 0.7258, 0.8159], ["Mg", 0.5169, 0.0186, 0.8787], ["O", 0.2952, 0.7565, 0.8017], ["Mg", 0.4991, 0.8342, 0.9373], ["O", 0.8333, 0.6723, 0.9614], ["O", 0.3363, 0.1711, 0.9622], ["O", 0.169, 0.3222, 0.672], ["O", 0.3307, 0.6787, 0.6709], ["O", 0.1956, 0.6597, 0.7214], ["Mg", 0.3537, 0.6874, 0.8769], ["O", 0.3046, 0.9724, 0.7203], ["O", 0.6736, 0.0001, 0.9084], ["Ti", 0.434, 0.2058, 0.8215], ["O", 0.859, 0.2614, 0.7939], ["Mg", 0.0167, 0.3422, 0.9353], ["O", 0.0271, 0.3565, 0.7271], ["O", 0.8439, 0.5183, 0.873], ["O", 0.4924, 0.4702, 0.6723], ["O", 0.6809, 0.3509, 0.6729], ["Ti", 0.3384, 0.3056, 0.6999], ["Mg", 0.5068, 0.1431, 0.7327], ["Ti", 0.4742, 0.5679, 0.7491], ["O", 0.8169, 0.3116, 0.9113], ["O", 0.5036, 0.3872, 0.8431], ["Mg", 0.8771, 0.7262, 0.8717], ["O", 0.0087, 0.5638, 0.7679], ["Mg", 0.8171, 0.427, 0.7935], ["O", 0.6735, 0.8533, 0.6728], ["Ti", 0.3188, 0.823, 0.6994], ["O", 0.698, 0.1631, 0.7256], ["O", 0.175, 0.0186, 0.9037], ["Ti", 0.663, 0.8619, 0.8239], ["Ti", 0.4523, 0.4781, 0.8773], ["O", 0.1842, 0.1681, 0.7248], ["O", 0.8117, 0.5018, 0.7247], ["O", 0.2727, 0.1334, 0.7941], ["Mg", 0.8387, 0.9966, 0.9367], ["O", 0.8104, 0.0579, 0.8373], ["O", 0.4289, 0.0061, 0.7707], ["Mg", 0.3359, 0.0223, 0.9358], ["O", 0.509, 0.0085, 0.9619], ["O", 0.3142, 0.1591, 0.6712], ["Mg", 0.8348, 0.1708, 0.8784], ["O", 0.3245, 0.6877, 0.9606], ["Ti", 0.6705, 0.1798, 0.9396], ["Mg", 0.0046, 0.1637, 0.6994], ["O", 0.1036, 0.1478, 0.8466], ["O", 0.9838, 0.1619, 0.9067], ["O", 0.3257, 0.4595, 0.7217], ["O", 0.2994, 0.3288, 0.8985], ["O", 0.0699, 0.8267, 0.7844], ["O", 0.6709, 0.3169, 0.9636], ["O", 0.4976, 0.3239, 0.7209], ["Mg", 0.6639, 0.6403, 0.9353], ["O", 0.0513, 0.7213, 0.9078], ["O", 0.9715, 0.8215, 0.7272], ["O", 0.9721, 0.5453, 0.8246]]}, "definitions": "The barrier for holes is the channel's valence edge less the insulator's, and that for electrons is the insulator's conduction edge less the channel's. By our own rule, the glass's valence edge passes over one filled level for every 20 anions, which in oxides usually puts it 0.2 to 0.7 eV under the highest, and with nitrogen can put it further. Its conduction edge passes over up to as many empty levels that are spread over fewer than ten atoms.", "run_times": ["r²SCAN and HSE06 on the channel's crystal (8 atoms): 8 s on 16 vCPUs (Intel Xeon).", "melt, quench and vibrations of the glass with PET-MAD, 6 runs (120 atoms): 4,976 to 8,808 s each on 4 vCPUs (AMD EPYC).", "r²SCAN relaxation of the glass in the DFT code, 6 runs (120 atoms): 245 to 860 s each on 16 vCPUs (AMD EPYC, Intel Xeon).", "levels of the glass in the DFT code, once with HSE06 and twice with dielectric-dependent PBE0, 6 runs (120 atoms): 356 to 1,437 s each on 16 vCPUs (AMD EPYC, Intel Xeon).", "melt and quench of the insulator on the channel with PET-MAD, 10 runs (288 atoms): 766 to 1,817 s each on 16 vCPUs (AMD EPYC, Intel Xeon).", "r²SCAN relaxation of the stack in the DFT code, 10 runs (384 atoms): 194 to 613 s each on 16 vCPUs (AMD EPYC, Intel Xeon)."]}